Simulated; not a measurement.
{"formula": "C12H10BrNO", "space_group": "P-1", "property": "Bader charges", "method": {"name": "r²SCAN+rVV10, with Bader's analysis of the density", "program": "our DFT code", "known_error": "In our tests on over 100 crystals, our DFT code's and VASP's mean charges of an element differed by 0.01 e in the median, and by about 0.3 e at most, in perchlorates, where our DFT code's match a calculation with all the electrons."}, "notes": ["Sites are numbered by element in the order of the structure's list, and are given only where an element's atoms differ by 0.05 e or more.", "A Bader charge is not an oxidation state: in a salt it's usually smaller, and in an alloy it also counts how the atoms share the space.", "Our own script averages the atoms' charges, and gives any maximum of the density on a bond between two like atoms of a non-metal or metalloid to those atoms.", "The remaining notes are on the crystal's structure and ground state.", "In a crystal of molecules, the gap in r²SCAN+rVV10 was typically 35 to 45% narrower than by G₀W₀ in our tests."], "structure": {"cell": {"a": 7.884, "b": 8.202, "c": 9.013, "alpha": 96.19, "beta": 100.78, "gamma": 111.38}, "sites": [["C", "2i", 0.0867, 0.4469, 0.3121], ["C", "2i", 0.1215, 0.7576, 0.3235], ["C", "2i", 0.1357, 0.6053, 0.2503], ["C", "2i", 0.1742, 0.9111, 0.2627], ["C", "2i", 0.1996, 0.6071, 0.1154], ["C", "2i", 0.2373, 0.9151, 0.127], ["C", "2i", 0.2486, 0.7608, 0.0547], ["C", "2i", 0.2592, 0.0679, 0.9085], ["C", "2i", 0.2913, 0.0794, 0.0629], ["C", "2i", 0.3006, 0.2173, 0.8248], ["C", "2i", 0.305, 0.1695, 0.6603], ["C", "2i", 0.3757, 0.2535, 0.1726], ["H", "2i", 0.0689, 0.7536, 0.4265], ["H", "2i", 0.1635, 0.0289, 0.32], ["H", "2i", 0.1729, 0.0588, 0.5997], ["H", "2i", 0.196, 0.9363, 0.8356], ["H", "2i", 0.2117, 0.4902, 0.0582], ["H", "2i", 0.2777, 0.2726, 0.2361], ["H", "2i", 0.2995, 0.7615, 0.9509], ["H", "2i", 0.3262, 0.2841, 0.6044], ["H", "2i", 0.4158, 0.1202, 0.6545], ["H", "2i", 0.434, 0.3667, 0.1192], ["O", "2i", 0.3258, 0.3692, 0.8818], ["N", "2i", 0.0502, 0.3152, 0.3587], ["Br", "2i", 0.4106, 0.7341, 0.6648]], "relaxed_in": "r²SCAN+rVV10", "starting_structure": "a measured one from the Crystallography Open Database"}, "values": {"mean_charges_e": {"C": 0.15, "H": 0.09, "O": -1.19, "N": -1.31, "Br": -0.17}, "charges_of_unlike_sites_e": {"C1": 0.93, "C2": -0.01, "C3": 0.09, "C4": -0.02, "C5": -0.01, "C6": -0.01, "C7": -0.02, "C8": -0.05, "C9": -0.02, "C10": 1.02, "C11": -0.07, "C12": -0.06, "H1": 0.11, "H2": 0.07, "H3": 0.04, "H4": 0.09, "H5": 0.12, "H6": 0.1, "H7": 0.08, "H8": 0.06, "H9": 0.06, "H10": 0.16}, "mean_basin_volumes_Å3": {"C": 10.3, "H": 6.0, "O": 17.5, "N": 21.7, "Br": 36.6}}, "ground_state": {"method": "r²SCAN+rVV10", "program": "our DFT code", "energy_above_hull_meV_per_atom": 287, "magnetic_order": "none"}, "notes_on_the_results": {"notes": ["The remaining notes are on the crystal's structure and ground state.", "Its volume ends 8% smaller than in the measured structure from which it began. The calculation leaves out thermal and zero-point expansion."]}, "run_times": {"this_property": ["Our DFT code, r²SCAN+rVV10 single point with Bader charges (50 atoms, 80 k-points): 36 s on 16 vCPUs (AMD EPYC)."]}}